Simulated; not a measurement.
{"material": "amorphous Si₆₄Ca₂₉La₇ oxide", "family": "silicate glasses and oxynitrides", "design": {"base": "Si", "second": "Ca", "second_percent": 29, "third": "La", "third_percent": 7, "fourth": null, "fourth_percent": 0, "nitrogen": 0}, "nominal_atomic_percent": {"Ca": 10.84, "La": 2.62, "O": 62.62, "Si": 23.93}, "method": "One cell of this glass, which learned potentials quenched from the melt and DFT then relaxed. One cell's values scatter about the glass's. Springs kept the hot anions from pairing. So fast a quench leaves more disorder than a real glass has, and the composition may really crystallise or unmix. VASP then calculated the cells in r²SCAN+rVV10 at one k-point, without spin. A cell counts as relaxed if no force is over 0.15 eV/Å. A learned potential proposes how the ions follow a strain or a field, and directions in which it slides are pinned. That can leave one cell's modulus a fifth too high. The moduli are Voigt's averages, an upper bound. Neighbours are counted within 1.32 times the cation's usual distance to its three nearest anions, and their means are over the cations. The mean bond length averages each kind of bond's median. The formation energy is from the elements' crystals and molecules, whose runs had their own cutoff and k-meshes, with no correction. The electrons' responses are plain r²SCAN's. The spectrum is of independent electrons on a finer mesh, with the empty bands raised by HSE06's shift. Tauc's line is fitted where α is 30,000 to 200,000 per cm, and no gap is given where it ends well below the cells' lowest transitions. The index is at 633 nm, from ε∞ in a finite field, with that spectrum's dispersion.", "check_against_measurements": {"summary": "Against measurements on dense films and bulk glasses of oxides and oxynitrides, this method's mean error, and its root-mean-square error in a change, were: density 1% low and 5% (45 cases); Young's modulus 18% low and 21% (29 cases); index 1% high and 3% (34 cases); dielectric constant κ 3% low and 37% (76 cases); Tauc gap 13% low and 23% (31 cases, and 1 with no value). Over amorphous materials of all sorts, they were 1% high and 2% for 50 bond lengths, and 1% high and 13% for 53 coordination numbers. No formation energy or thermal conductivity was compared.", "properties": {"density": {"bar": "met", "least_change_taken_as_resolved": "12%"}, "Young's modulus": {"bar": "missed, with an error in a change of 21% (23% among films), against a bar of 11% and 64% for predicting no change", "least_change_taken_as_resolved": "26%"}, "refractive index": {"bar": "missed, with an error in a change of 4.1% among films, against a bar of 3.5% and 19% for predicting no change", "least_change_taken_as_resolved": "7%"}, "dielectric constant κ": {"bar": "missed, with an error in a change of 37% (45% among films), against a bar of 15% and 90% for predicting no change", "least_change_taken_as_resolved": "57%"}, "Tauc gap": {"bar": "missed, with an error in a change of 23%, against a bar of 9% and 39% for predicting no change", "least_change_taken_as_resolved": "26%"}, "mean bond length": {"bar": "missed, with an error in a change of 2.7% among films, against a bar of 2% and 22% for predicting no change", "least_change_taken_as_resolved": "4%"}, "mean coordination number": {"bar": "missed, with an error in a change of 13% (15% among films), against a bar of 10% and 69% for predicting no change", "least_change_taken_as_resolved": "17%"}}}, "atoms_in_the_cell": {"Ca": 11, "La": 2, "O": 62, "Si": 24}, "density_g_per_cm3": 2.951, "youngs_modulus_gpa": 77.927, "mean_coordination": 4.838, "mean_bond_length_angstrom": 1.99, "formation_energy_ev_per_atom": -3.152, "static_dielectric_constant": 7.789, "refractive_index": 1.626, "tauc_gap_ev": 6.814, "bulk_modulus_gpa": 47.36, "shear_modulus_gpa": 31.787, "electronic_dielectric_constant": 2.607, "hse06_gap_between_levels_at_gamma_ev": 5.861, "failures": [], "structure_from_the_learned_potential": {"cubic_cell_side_angstrom": 11.097, "positions_angstrom": {"Ca": [[4.734, 7.185, 10.068], [5.361, 7.249, 5.137], [10.877, 6.053, 2.67], [6.394, 1.903, 2.393], [8.12, 7.882, 8.24], [8.973, 1.497, 4.98], [2.621, 9.692, 8.298], [1.861, 10.01, 4.026], [0.164, 0.549, 1.706], [0.83, 3.273, 4.095], [3.845, 4.013, 9.721]], "La": [[5.141, 0.444, 5.815], [1.026, 6.618, 9.715]], "O": [[6.463, 6.881, 7.044], [8.252, 2.367, 1.192], [9.463, 7.962, 2.963], [1.812, 1.582, 2.848], [7.222, 3.001, 4.312], [5.485, 5.351, 9.004], [0.277, 1.938, 10.447], [2.527, 0.603, 10.006], [10.031, 4.226, 9.782], [1.692, 5.394, 3.498], [2.455, 2.693, 5.671], [9.105, 10.002, 9.671], [4.123, 5.505, 0.487], [10.055, 7.636, 9.656], [4.794, 3.875, 5.185], [10.947, 9.597, 0.289], [10.049, 2.388, 3.139], [7.995, 2.84, 8.729], [4.712, 2.182, 10.33], [5.86, 9.355, 4.841], [0.417, 10.863, 8.846], [7.219, 6.749, 2.135], [8.551, 8.33, 0.521], [4.805, 10.566, 10.394], [4.377, 1.33, 3.707], [0.141, 1.584, 5.637], [9.807, 4.226, 7.208], [9.838, 9.429, 7.282], [3.667, 3.391, 2.146], [8.033, 5.493, 8.634], [4.509, 2.129, 7.217], [8.49, 9.435, 4.838], [3.209, 6.288, 5.606], [1.477, 4.323, 10.35], [6.872, 0.323, 8.97], [6.785, 5.492, 4.353], [11.007, 8.556, 5.065], [7.24, 1.318, 6.566], [1.453, 1.959, 7.973], [3.837, 0.879, 1.276], [7.21, 9.304, 2.529], [0.782, 7.297, 1.015], [2.327, 0.036, 6.226], [6.03, 4.408, 2.058], [2.726, 7.999, 3.831], [10.542, 5.084, 4.839], [4.808, 10.133, 7.797], [6.367, 8.736, 9.414], [1.034, 5.503, 7.052], [3.043, 6.744, 8.359], [7.133, 0.398, 3.933], [1.104, 8.273, 7.473], [10.686, 3.798, 1.132], [8.716, 4.7, 2.475], [6.765, 4.294, 6.737], [9.984, 6.881, 6.798], [1.794, 9.874, 1.8], [10.522, 10.462, 3.419], [2.221, 8.584, 10.448], [4.204, 5.91, 3.164], [3.357, 4.429, 7.392], [9.305, 0.845, 7.954]], "Si": [[1.322, 8.815, 0.722], [1.175, 1.151, 9.324], [2.812, 6.426, 3.929], [9.723, 8.845, 10.645], [8.944, 4.138, 8.584], [8.098, 8.084, 2.022], [7.215, 5.255, 2.774], [0.115, 3.581, 10.695], [9.881, 9.174, 4.045], [3.37, 1.801, 2.549], [7.117, 9.921, 4.04], [4.023, 0.851, 10.763], [4.403, 4.836, 1.911], [3.834, 3.261, 6.366], [6.548, 5.485, 7.841], [6.43, 4.055, 5.175], [9.321, 3.205, 1.97], [2.646, 5.86, 7.069], [9.964, 10.584, 8.43], [7.727, 1.365, 8.074], [5.766, 10.202, 9.109], [1.542, 1.453, 6.368], [10.857, 8.274, 6.676], [10.606, 5.38, 6.374]]}}, "structure_relaxed_by_dft": {"cubic_cell_side_angstrom": 11.03, "positions_angstrom": {"Ca": [[4.699, 7.072, 9.959], [5.388, 7.336, 4.95], [10.75, 5.991, 2.637], [6.411, 1.789, 2.237], [8.052, 7.867, 8.148], [8.944, 1.426, 4.875], [2.573, 9.573, 8.283], [1.897, 10.012, 4.003], [0.147, 0.551, 1.735], [0.878, 3.283, 4.06], [3.899, 3.865, 9.556]], "La": [[4.991, 0.511, 5.912], [0.901, 6.615, 9.649]], "O": [[6.445, 6.863, 6.885], [8.342, 2.227, 1.1], [9.345, 7.898, 2.942], [1.82, 1.452, 3.001], [7.183, 2.939, 4.17], [5.44, 5.294, 8.809], [0.324, 1.926, 10.404], [2.604, 0.639, 9.911], [9.931, 4.196, 9.778], [1.648, 5.525, 3.519], [2.523, 2.658, 5.639], [9.029, 10.039, 9.598], [4.069, 5.377, 0.409], [9.76, 7.592, 9.826], [4.804, 3.864, 5.166], [10.81, 9.582, 0.342], [10.074, 2.321, 3.103], [7.908, 2.831, 8.656], [4.811, 2.17, 10.488], [5.873, 9.491, 5.175], [0.442, 10.815, 8.79], [7.318, 6.534, 1.754], [8.287, 8.787, 0.723], [4.861, 10.495, 10.441], [4.439, 1.293, 3.705], [0.156, 1.615, 5.601], [9.794, 4.18, 7.203], [9.778, 9.384, 7.233], [3.532, 3.346, 2.193], [7.985, 5.486, 8.55], [4.511, 2.276, 7.359], [8.473, 9.338, 4.894], [3.251, 6.306, 5.566], [1.481, 4.33, 10.197], [6.824, 0.318, 8.858], [6.762, 5.466, 4.164], [10.972, 8.439, 5.009], [7.176, 1.318, 6.453], [1.462, 1.999, 7.932], [3.714, 0.803, 1.323], [6.817, 8.7, 2.963], [0.724, 7.245, 1.014], [2.333, 0.05, 6.229], [5.96, 4.276, 1.95], [2.982, 8.059, 3.842], [10.416, 5.01, 4.78], [4.696, 10.107, 7.85], [6.34, 8.66, 9.355], [1.015, 5.537, 6.933], [2.988, 6.79, 8.322], [7.269, 0.247, 3.624], [1.042, 8.204, 7.47], [10.719, 3.772, 1.146], [8.683, 4.563, 2.413], [6.861, 4.297, 6.575], [9.865, 6.831, 6.755], [1.753, 9.791, 1.821], [10.454, 10.4, 3.441], [2.11, 8.565, 10.369], [4.183, 5.846, 3.081], [3.279, 4.476, 7.341], [9.262, 0.878, 7.834]], "Si": [[1.243, 8.771, 0.727], [1.22, 1.158, 9.271], [2.859, 6.473, 3.897], [9.5, 8.921, 10.683], [8.877, 4.118, 8.544], [7.932, 7.985, 2.055], [7.177, 5.139, 2.597], [0.149, 3.568, 10.617], [9.822, 9.089, 4.025], [3.351, 1.739, 2.611], [7.063, 9.812, 4.162], [4.045, 0.832, 10.776], [4.334, 4.74, 1.85], [3.843, 3.319, 6.373], [6.54, 5.466, 7.68], [6.44, 4.035, 5.036], [9.34, 3.115, 1.923], [2.619, 5.92, 7.011], [9.916, 10.562, 8.359], [7.674, 1.37, 7.965], [5.736, 10.133, 9.094], [1.548, 1.473, 6.341], [10.761, 8.209, 6.62], [10.514, 5.337, 6.313]]}}, "run_times": ["melt and quench on the learned potential PET-MAD-S 1.6 (with VASP's single points, to correct its pressure), 6 runs (99 atoms): 6,097 to 6,784 s each on 4 vCPUs (AMD EPYC).", "r²SCAN+rVV10 relaxation in VASP, 6 runs (99 atoms): 211 to 1,096 s each on 16 vCPUs (AMD EPYC, Intel Xeon).", "r²SCAN response to a field in VASP, 4 runs (99 atoms): 1,266 to 3,197 s each on 16 vCPUs (AMD EPYC).", "r²SCAN+rVV10 force constants in VASP, 4 runs (99 atoms): 456 to 701 s each on 16 vCPUs (AMD EPYC, Intel Xeon).", "r²SCAN+rVV10 elastic constants in VASP, 6 runs (99 atoms): 548 to 1,695 s each on 16 vCPUs (AMD EPYC).", "HSE06 levels in VASP, 4 runs (99 atoms): 123 to 275 s each on 16 vCPUs (AMD EPYC).", "r²SCAN optical spectrum in VASP, 4 runs (99 atoms): 354 to 591 s each on 16 vCPUs (AMD EPYC)."]}